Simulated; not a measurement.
{"subject": "A step of wet etching: the Si–N bond of Si(OH)₃–NHSiH₃, attacked in water by H₃O⁺ (hydrolysis), with 2 further water molecules", "context": "The cluster is a free molecule that stands for one site of silicon nitride, with no lattice to hold it. The etchant is met in acid baths. Clusters and etchants are crossed systematically, so this needn't be a workable etch, and one step's rate isn't a film's etch rate.", "cluster_smiles": "O[Si:1](O)(O)[NH:2][SiH3]", "etchant_smiles": "[OH3+:3]", "numbered_atoms": "1 is the centre, 2 leaves it, and 3 or an atom like it attacks. Protons on N, O, S and halogens are free to move, so the names are of the starting forms.", "total_charge": 1, "method": {"search": "A learned potential (OrbMol-v2), with a correction for the solvent that we fitted to DFT, searched at random for the complexes, intermediates and saddles, with protons passing directly or by way of the other molecules. It kept only paths on which the named etchant breaks the named bond, though a water may bind the centre too, and which leave the cluster's other bonds whole. So an attack by another of the molecules, on another bond or on a capping group may be faster. Most of that search ran on a quicker network that we taught to copy the potential, which then refined the lowest. All structures are closed shells, so no path by way of radicals, or of the solid's own electrons and holes, was searched.", "structures_and_vibrations": "B3LYP-D4 in PySCF, in a C-PCM continuum of water with SMD's radii (but at least 2 Å for metals), then converged the lowest candidates, followed each saddle downhill to both its ends by relaxations in short steps, and gave the vibrations, by differences of its forces. Its basis is def2-SVP on H to F, and def2-TZVP on heavier atoms without the main groups' f functions, with diffuse functions on N, chalcogens and halogens. Every structure, vibration and energy here is from DFT or beyond. ", "energies": "Final energies are single points by PySCF, in the def2-TZVPD basis with density fitting, in SMD's continuum of water at 25 °C, with SMD18's radii for Br and I and at least 2 Å for each metal. Elements past Kr have def2's scalar-relativistic core potentials, and there is no other relativity, no spin–orbit coupling and no counterpoise correction. The second continuum is C-PCM, with 1.2 times the van der Waals radii (1.32 Å for H, and at least 2.4 Å for metals) and no surface tensions. The values in a vacuum are on the same structures. There most ions with two or more negative charges don't bind their last electrons, which only the basis holds in. CCSD(T) is a composite estimate of its basis limit in a vacuum, with ωB97M-V's solvation energy added: Hartree–Fock in quadruple zeta, MP2's correlation extrapolated from triple and quadruple zeta (both by PySCF), and Psi4's DLPNO-CCSD(T) less its local MP2 in triple zeta, with its normal cut-offs, but for a tight one on pairs and looser ones on triples. The bases are jun-cc-pV(n+d)Z for H, B to F and Al to Cl, cc-pwCVnZ for the d block, and aug-cc-pwCVnZ less its highest diffuse shell for the heavier p block, with core potentials from Cu on. The d block's outer cores and the heavier p block's d shells are correlated, and other cores are frozen. On 14 small reactions of ours, the local approximation was 0.014 eV (0.6% of their mean size) from canonical CCSD(T) on average, and at most 0.04 eV (3%), and bound every complex a little too weakly.", "charges_and_bond_orders": "Charges, Wiberg's bond orders (both in intrinsic atomic orbitals) and frontier levels are ωB97M-V's in SMD. Atoms are numbered by their lines in that point's own structure, and angles are in degrees.", "free_energies": "A free energy adds to each method's energy the zero-point and thermal terms of a rigid rotor and harmonic oscillator, with Grimme's free-rotor entropy for soft modes, at 1 mol/L. Each state is the lowest arrangement that was found for it, with no symmetry number or entropy of conformers, so values are for one bond. Changes of conformer and of hydrogen bonds, the moves of protons away from an intermediate's centre or within the reactants' and products' complexes, and a metal's uptake of water are all taken to be fast.", "barriers_and_rates": "The barrier is the largest rise in free energy along the path, from the separate reactants, their complex, or any intermediate that is reached before that rise's top. B3LYP-D4, with estimated thermal terms, judges which minima off the path are so reached. But where such a minimum seemed deep enough to raise the barrier, and its way in lay within about 30 kJ/mol of that top, ωB97M-V at 25 °C settles it for all methods. Every method's barrier is along the path that is lowest by ωB97M-V, which needn't be its own lowest. Rates are Eyring's, with no tunnelling or recrossing. The continuum is that of pure water at 25 °C at every temperature, which is a rough stand-in for a hot or concentrated bath, and its own entropy is counted in the energy. Bringing molecules together costs a gas's entropy here, so a barrier from the separate reactants probably grows too fast with temperature, by roughly 15 kJ/mol in 100 K, and these rates give no reliable activation energy."}, "known_errors": "These calculations missed their check against measurements, in every method. On 31 measured rates of molecules in water, ωB97M-V's barriers are 13 kJ/mol (17%) off on average, which is over a hundredfold in rate. It orders 49 of 53 clearly different pairs of molecules' rates rightly, but its differences are about as far off as the measured ones are large. Against 19 etch rates of Si, Ge and their compounds, each taken as one site's barrier, it's 27 kJ/mol (30%) off, and orders only 16 of 21 clear pairs rightly, so it doesn't predict selectivities. Its 22 activation energies are 30 kJ/mol (51%) too low on average. No molecule tested an oxidation, fluoride's attack on Si, or any bond of Si or Ge but Si–O, and nothing tested HfO₂, ZrO₂, a low-k film or any III–V compound but AlN. For Si–N bonds, ωB97M-V's barriers are 38 kJ/mol (40%) too low on average against six etch rates of silicon nitride, and they wrongly make it faster than silica in dilute HF. Water's own path also runs in such a bath, so a barrier above water's doesn't mean that this etchant slows the step. In our own tests, three new searches in place of the one, with an earlier and less thorough way of following them up, moved 102 barriers by 4 kJ/mol (6%) on average, 13 of them by over 10, and by at most 26. Converging and vibrating the structures again in a triple-zeta basis on every atom moved 21 smaller cases' barriers by 1.2 kJ/mol (1.4%) on average, and by at most 4. The forces leave out the grid's response. Adding it, on a finer grid, moved 34 structures' free energies by 0.3 kJ/mol on average (0.4% of a typical barrier), and by at most 3.", "separate_reactants": {"about": "The zero of every level is the cluster alone at 1 mol/L, and the etchant together with its waters at 1 mol/L, each in the continuum.", "cluster": {"centre": "Si2", "centre's_charge": 1.91, "centre's_neighbours": [{"atoms": "Si2–N5", "group": "NH(Si), which leaves", "length_ang": 1.702, "bond_order": 0.78, "charge": -1.22, "hydrogen_bonds_accepted": 0}, {"atoms": "Si2–O1", "group": "OH", "length_ang": 1.643, "bond_order": 0.74, "charge": -0.91, "hydrogen_bonds_accepted": 0, "angle_from_the_leaving_atom": 114}, {"atoms": "Si2–O3", "group": "OH", "length_ang": 1.643, "bond_order": 0.74, "charge": -0.91, "hydrogen_bonds_accepted": 0, "angle_from_the_leaving_atom": 103}, {"atoms": "Si2–O4", "group": "OH", "length_ang": 1.643, "bond_order": 0.74, "charge": -0.91, "hydrogen_bonds_accepted": 0, "angle_from_the_leaving_atom": 115}], "highest_filled_eV": -9.897, "lowest_empty_eV": 0.642}, "etchant_with_its_waters": {"molecules": "H₃O⁺ + 2 H₂O", "highest_filled_eV": -12.399}}, "mechanism": "associative: the centre takes a new group, and the bond breaks afterwards", "lowest_path_found": [{"point": "the reactants' complex", "molecules": "Si₂H₈NO₃⁺ + 3 H₂O", "free_energy_at_25_C_kJ_per_mol": {"ωB97M-V": 15.2, "PBE0-D3(BJ)": 10.3, "r²SCAN-D4": 13.2, "LC-ωPBE-D3(BJ)": 15.7, "CCSD(T)": 13.2, "ωB97M-V in C-PCM": 5.8}, "energy_without_thermal_terms_by_ωB97M-V_kJ_per_mol": -49.3, "centre": "Si2", "centre's_charge": 1.94, "centre's_neighbours": [{"atoms": "Si2–N5", "group": "NH₂(Si), which leaves", "length_ang": 1.838, "bond_order": 0.53, "charge": -0.98, "hydrogen_bonds_accepted": 0}, {"atoms": "Si2–O1", "group": "OH", "length_ang": 1.618, "bond_order": 0.79, "charge": -0.9, "hydrogen_bonds_accepted": 0, "angle_from_the_leaving_atom": 108}, {"atoms": "Si2–O3", "group": "OH", "length_ang": 1.607, "bond_order": 0.82, "charge": -0.93, "hydrogen_bonds_accepted": 0, "angle_from_the_leaving_atom": 105}, {"atoms": "Si2–O4", "group": "OH", "length_ang": 1.608, "bond_order": 0.82, "charge": -0.92, "hydrogen_bonds_accepted": 0, "angle_from_the_leaving_atom": 107}]}, {"point": "saddle 1", "what": "Between the two ends of its descents, Si2–O9 forms.", "unstable_mode_per_cm": "67i", "that_mode_mostly_changes": ["Si2–O9"], "free_energy_at_25_C_kJ_per_mol": {"ωB97M-V": 23.6, "PBE0-D3(BJ)": 27.5, "r²SCAN-D4": 26.8, "LC-ωPBE-D3(BJ)": 28.3, "CCSD(T)": 23.4, "ωB97M-V in C-PCM": 11.2}, "energy_without_thermal_terms_by_ωB97M-V_kJ_per_mol": -38.9, "centre": "Si2", "centre's_charge": 1.9, "centre's_neighbours": [{"atoms": "Si2–N5", "group": "NH₂(Si), which leaves", "length_ang": 1.839, "bond_order": 0.55, "charge": -0.94, "hydrogen_bonds_accepted": 0}, {"atoms": "Si2–O1", "group": "OH", "length_ang": 1.613, "bond_order": 0.8, "charge": -0.92, "hydrogen_bonds_accepted": 0, "angle_from_the_leaving_atom": 100}, {"atoms": "Si2–O3", "group": "OH", "length_ang": 1.613, "bond_order": 0.81, "charge": -0.92, "hydrogen_bonds_accepted": 0, "angle_from_the_leaving_atom": 100}, {"atoms": "Si2–O4", "group": "OH", "length_ang": 1.629, "bond_order": 0.78, "charge": -0.91, "hydrogen_bonds_accepted": 0, "angle_from_the_leaving_atom": 100}, {"atoms": "Si2–O9", "group": "OH₂", "length_ang": 2.821, "bond_order": 0.08, "charge": -0.8, "hydrogen_bonds_accepted": 0, "angle_from_the_leaving_atom": 172}]}, {"point": "intermediate 1", "what": "an adduct", "molecules": "Si₂H₁₀NO₄⁺ + 2 H₂O", "free_energy_at_25_C_kJ_per_mol": {"ωB97M-V": 5.9, "PBE0-D3(BJ)": 10.0, "r²SCAN-D4": 8.6, "LC-ωPBE-D3(BJ)": 6.7, "CCSD(T)": 5.1, "ωB97M-V in C-PCM": -2.6}, "energy_without_thermal_terms_by_ωB97M-V_kJ_per_mol": -58.9, "centre": "Si2", "centre's_charge": 1.87, "centre's_neighbours": [{"atoms": "Si2–N5", "group": "NH₂(Si), which leaves", "length_ang": 1.941, "bond_order": 0.44, "charge": -0.94, "hydrogen_bonds_accepted": 0}, {"atoms": "Si2–O1", "group": "OH", "length_ang": 1.657, "bond_order": 0.72, "charge": -0.91, "hydrogen_bonds_accepted": 0, "angle_from_the_leaving_atom": 88}, {"atoms": "Si2–O3", "group": "OH", "length_ang": 1.65, "bond_order": 0.73, "charge": -0.91, "hydrogen_bonds_accepted": 0, "angle_from_the_leaving_atom": 88}, {"atoms": "Si2–O4", "group": "OH", "length_ang": 1.656, "bond_order": 0.73, "charge": -0.92, "hydrogen_bonds_accepted": 0, "angle_from_the_leaving_atom": 89}, {"atoms": "Si2–O9", "group": "OH₂", "length_ang": 1.887, "bond_order": 0.43, "charge": -0.71, "hydrogen_bonds_accepted": 0, "angle_from_the_leaving_atom": 179}], "imaginary_modes_counted_as_real_per_cm": ["16i"]}, {"point": "saddle 2", "what": "Between the two ends of its descents, Si2–N5 breaks and H20 moves from O8 to O9.", "unstable_mode_per_cm": "177i", "that_mode_mostly_changes": ["Si2–N5"], "free_energy_at_25_C_kJ_per_mol": {"ωB97M-V": 34.3, "PBE0-D3(BJ)": 35.9, "r²SCAN-D4": 31.1, "LC-ωPBE-D3(BJ)": 38.0, "CCSD(T)": 38.3, "ωB97M-V in C-PCM": 34.7}, "energy_without_thermal_terms_by_ωB97M-V_kJ_per_mol": -28.6, "centre": "Si2", "centre's_charge": 1.9, "centre's_neighbours": [{"atoms": "Si2–N5", "group": "NH₂(Si), which leaves", "length_ang": 2.387, "bond_order": 0.23, "charge": -0.97, "hydrogen_bonds_accepted": 0}, {"atoms": "Si2–O1", "group": "OH", "length_ang": 1.65, "bond_order": 0.74, "charge": -0.91, "hydrogen_bonds_accepted": 0, "angle_from_the_leaving_atom": 85}, {"atoms": "Si2–O3", "group": "OH", "length_ang": 1.639, "bond_order": 0.74, "charge": -0.91, "hydrogen_bonds_accepted": 0, "angle_from_the_leaving_atom": 79}, {"atoms": "Si2–O4", "group": "OH", "length_ang": 1.649, "bond_order": 0.74, "charge": -0.91, "hydrogen_bonds_accepted": 0, "angle_from_the_leaving_atom": 85}, {"atoms": "Si2–O8", "group": "OH", "length_ang": 1.715, "bond_order": 0.59, "charge": -0.83, "hydrogen_bonds_accepted": 1, "angle_from_the_leaving_atom": 177}], "other_changing_bonds": [{"atoms": "O8–H20", "length_ang": 1.387, "bond_order": 0.26}, {"atoms": "O9–H20", "length_ang": 1.076, "bond_order": 0.56}], "other_imaginary_modes_counted_as_real_per_cm": ["21i"]}, {"point": "the products' complex", "molecules": "SiH₄O₄ + SiH₆N⁺ + 2 H₂O", "free_energy_at_25_C_kJ_per_mol": {"ωB97M-V": -43.4, "PBE0-D3(BJ)": -44.8, "r²SCAN-D4": -44.7, "LC-ωPBE-D3(BJ)": -40.5, "CCSD(T)": -46.4, "ωB97M-V in C-PCM": -55.9}, "energy_without_thermal_terms_by_ωB97M-V_kJ_per_mol": -107.1, "centre": "Si2", "centre's_charge": 1.95, "centre's_neighbours": [{"atoms": "Si2–N5", "group": "NH₃(Si), which leaves", "length_ang": 3.843, "bond_order": 0, "charge": -0.79, "hydrogen_bonds_accepted": 0}, {"atoms": "Si2–O1", "group": "OH", "length_ang": 1.628, "bond_order": 0.76, "charge": -0.94, "hydrogen_bonds_accepted": 0}, {"atoms": "Si2–O3", "group": "OH", "length_ang": 1.656, "bond_order": 0.7, "charge": -0.9, "hydrogen_bonds_accepted": 1}, {"atoms": "Si2–O4", "group": "OH", "length_ang": 1.627, "bond_order": 0.77, "charge": -0.94, "hydrogen_bonds_accepted": 0}, {"atoms": "Si2–O9", "group": "OH", "length_ang": 1.632, "bond_order": 0.76, "charge": -0.91, "hydrogen_bonds_accepted": 0}]}], "barrier": {"at_25_C_kJ_per_mol": {"ωB97M-V": 34.3, "PBE0-D3(BJ)": 35.9, "r²SCAN-D4": 31.1, "LC-ωPBE-D3(BJ)": 38.0, "CCSD(T)": 38.3, "ωB97M-V in C-PCM": 37.4}, "range_over_the_methods_kJ_per_mol": 7.2, "that_range_as_percent_of_ωB97M-V's_barrier": 21, "by_ωB97M-V_it_runs": "from the separate reactants to saddle 2", "its_parts_by_ωB97M-V_kJ_per_mol": {"energy_in_a_vacuum": -69.8, "the_continuum": 41.2, "zero_point_energy": 11.4, "thermal_enthalpy": -3.1, "minus_T_times_entropy": 54.6}, "the_same_rise_by_the_structures'_B3LYP-D4_kJ_per_mol": 45.4}, "rates": [{"celsius": 25, "barrier_by_ωB97M-V_kJ_per_mol": 34.3, "log10_of_the_rate_per_second_with_1_mol_per_L_of_etchant": {"ωB97M-V": 6.8, "PBE0-D3(BJ)": 6.5, "r²SCAN-D4": 7.4, "LC-ωPBE-D3(BJ)": 6.1, "CCSD(T)": 6.1, "ωB97M-V in C-PCM": 6.2}, "log10_of_the_dilute_rate_constant_from_the_separate_reactants_by_ωB97M-V_L_per_mol_s": 6.8}, {"celsius": 80, "barrier_by_ωB97M-V_kJ_per_mol": 44.4, "log10_of_the_rate_per_second_with_1_mol_per_L_of_etchant": {"ωB97M-V": 6.3, "PBE0-D3(BJ)": 6.1, "r²SCAN-D4": 6.8, "LC-ωPBE-D3(BJ)": 5.8, "CCSD(T)": 5.7, "ωB97M-V in C-PCM": 6.2}}, {"celsius": 160, "barrier_by_ωB97M-V_kJ_per_mol": 59.1, "log10_of_the_rate_per_second_with_1_mol_per_L_of_etchant": {"ωB97M-V": 5.8, "PBE0-D3(BJ)": 5.6, "r²SCAN-D4": 6.2, "LC-ωPBE-D3(BJ)": 5.4, "CCSD(T)": 5.4, "ωB97M-V in C-PCM": 5.8}}], "net_reaction": {"about": "That bond's reaction with the neutral reagent, between separate molecules in the continuum with no explicit water, each at 1 mol/L but for water, which is pure. Against eight measured equilibria, ωB97M-V's net reactions are 28 kJ/mol (109%) too favourable for the four in which HF replaces a borate's OH, and 6 (47%) off on average for the rest.", "smiles": "O + O[Si](O)(O)N[SiH3] >> N[SiH3] + O[Si](O)(O)O", "free_energy_at_25_C_kJ_per_mol": {"ωB97M-V": -37.4, "PBE0-D3(BJ)": -35.2, "r²SCAN-D4": -40.4, "LC-ωPBE-D3(BJ)": -33.6, "CCSD(T)": -36.3, "ωB97M-V in C-PCM": -41.5}, "energy_without_thermal_terms_by_ωB97M-V_kJ_per_mol": -22.4}, "starts_in_the_search": 10279, "series": ["Si–NHSiH₃, with NH₂ or OH on the centre, in which what changes is the number of OH groups on the centre", "Si–NHSiH₃, with OH or F on the centre, in which what changes is the number of F groups on the centre", "Si(OH)–NHSiH₃, with OH or NHSiH₃ on the centre, in which what changes is the number of NHSiH₃ groups on the centre", "Si(OH)₃ bound to N, in which what changes is the group that leaves", "Si(OH)₃ bound to SiH₃ through a bridge, in which what changes is the bridge", "Si(OH)₃–NHSiH₃ with each etchant"], "structures_ang": {"the separate cluster": ["O 0.000 -0.064 -2.437", "Si -0.489 0.270 -0.905", "O 0.130 1.678 -0.326", "O -2.114 0.338 -1.137", "N 0.019 -0.865 0.258", "Si 0.918 -0.615 1.723", "H 0.947 -0.204 -2.588", "H -0.049 2.507 -0.793", "H -2.675 0.465 -0.358", "H -0.240 -1.836 0.075", "H 2.266 -0.049 1.460", "H 1.068 -1.937 2.377", "H 0.219 0.311 2.650"], "the reactants' complex": ["O -1.799 1.767 -1.932", "Si -0.943 1.136 -0.713", "O -1.995 0.471 0.305", "O 0.126 2.198 -0.152", "N 0.020 -0.284 -1.373", "Si -0.902 -1.758 -1.975", "O 1.992 1.550 1.663", "O -1.071 -1.207 2.105", "O 1.421 -1.041 0.940", "H -1.398 2.405 -2.542", "H -1.688 -0.143 1.042", "H 0.808 1.980 0.540", "H 0.662 -0.609 -0.598", "H -2.024 -1.251 -2.786", "H 0.065 -2.537 -2.769", "H -1.344 -2.465 -0.762", "H 1.789 1.805 2.578", "H 2.863 1.937 1.477", "H -0.128 -1.264 1.821", "H -1.046 -0.858 3.009", "H 0.657 0.052 -2.113", "H 2.139 -1.691 0.961", "H 1.797 -0.193 1.274"], "saddle 1": ["O 0.240 0.025 -1.280", "Si -0.524 -0.687 -0.050", "O -0.916 0.241 1.209", "O -0.133 -2.237 0.266", "N -2.185 -0.910 -0.808", "Si -2.861 0.478 -1.825", "O 2.877 0.533 -1.229", "O 0.933 1.136 2.948", "O 2.031 -0.726 1.146", "H 1.212 0.231 -1.286", "H -0.253 0.594 1.857", "H 0.734 -2.325 0.700", "H -2.856 -1.133 -0.056", "H -4.310 0.222 -1.911", "H -2.188 0.379 -3.130", "H -2.543 1.713 -1.090", "H -2.173 -1.764 -1.389", "H 3.142 1.466 -1.282", "H 3.418 0.074 -1.892", "H 1.133 2.086 2.919", "H 0.780 0.934 3.885", "H 2.548 -0.271 0.451", "H 1.891 -0.060 1.848"], "intermediate 1": ["O 0.154 0.414 -1.514", "Si -0.164 -0.544 -0.200", "O -1.092 0.018 1.043", "O 0.366 -2.113 -0.229", "N -1.794 -1.123 -1.081", "Si -3.193 0.035 -1.063", "O 3.667 0.269 -0.553", "O 0.631 1.567 2.660", "O 1.410 -0.005 0.692", "H 0.928 0.992 -1.473", "H -0.679 0.563 1.741", "H 1.205 -2.291 0.220", "H -2.087 -2.007 -0.646", "H -3.936 -0.195 0.188", "H -4.028 -0.298 -2.238", "H -2.668 1.407 -1.171", "H -1.558 -1.380 -2.047", "H 4.128 -0.579 -0.663", "H 3.542 0.604 -1.456", "H 0.900 1.365 3.571", "H 0.647 2.535 2.588", "H 1.327 0.663 1.427", "H 2.292 0.104 0.204"], "saddle 2": ["O -1.665 -1.525 0.213", "Si -0.753 -0.455 -0.651", "O 0.334 0.509 0.108", "O -1.358 0.046 -2.101", "N -2.189 1.212 0.276", "Si -1.751 1.631 1.943", "O 3.041 -0.082 0.692", "O 0.342 -1.618 -1.274", "O 2.801 -1.585 -1.371", "H -2.503 -1.237 0.598", "H 1.246 0.201 0.284", "H -2.099 0.666 -2.112", "H -3.170 0.929 0.180", "H -2.921 2.228 2.639", "H -0.653 2.618 1.911", "H -1.355 0.403 2.664", "H 3.042 -0.990 -0.576", "H 3.275 -0.531 1.521", "H -2.075 2.023 -0.340", "H 1.725 -1.603 -1.381", "H -0.040 -2.404 -1.693", "H 3.609 0.706 0.649", "H 3.115 -1.143 -2.181"], "the products' complex": ["O 0.252 1.255 1.327", "Si -0.350 2.047 0.038", "O 0.353 1.327 -1.278", "O -1.973 2.021 -0.063", "N 1.148 -1.365 -0.904", "Si 2.892 -1.398 -0.351", "O -0.609 -1.338 1.297", "O -3.058 -0.460 0.382", "O 0.022 3.633 0.127", "H 0.870 -0.411 -1.235", "H 0.069 1.598 -2.165", "H -2.427 1.151 0.058", "H 0.946 -2.028 -1.665", "H 3.139 -2.770 0.126", "H 2.973 -0.390 0.721", "H 3.697 -1.047 -1.535", "H 0.484 -1.572 -0.119", "H 0.004 0.305 1.443", "H -0.624 -1.926 2.066", "H -1.549 -1.183 1.040", "H -3.415 -0.907 -0.403", "H 0.951 3.900 0.076", "H -3.794 -0.443 1.017"]}, "run_times": ["search by a learned potential (OrbMol-v2) plus a model of solvation, 3 runs (10 to 23 atoms): 157 to 1,179 s each on 16 vCPUs (AMD EPYC, Intel Xeon).", "convergence of saddles, with the descents to their ends, by B3LYP-D4 in C-PCM water, in PySCF, 4 runs (23 atoms): 365 to 1,822 s each on 8 vCPUs (AMD EPYC, Intel Xeon).", "relaxation of the lowest candidates by B3LYP-D4 in C-PCM water, in PySCF, 4 runs (23 atoms): 38 to 413 s each on 8 vCPUs (AMD EPYC).", "vibrations by B3LYP-D4 in C-PCM water, in PySCF, 6 runs (23 atoms): 354 to 528 s each on 16 vCPUs (AMD EPYC, Intel Xeon).", "def2-TZVPD single points in PySCF, in four functionals in SMD water, and in ωB97M-V also in C-PCM and a vacuum, 11 runs (3 to 23 atoms): 18 to 575 s each on 4 vCPUs (AMD EPYC, Intel Xeon).", "relaxation of the lowest candidates by B3LYP-D4 in C-PCM water, in PySCF, 5 runs (3 to 13 atoms): 17 to 172 s each on 4 vCPUs (AMD EPYC, Intel Xeon).", "vibrations by B3LYP-D4 in C-PCM water, in PySCF, 5 runs (3 to 13 atoms): 7 to 272 s each on 4 vCPUs (AMD EPYC).", "search by a learned potential (OrbMol-v2) plus a model of solvation, 3 runs (3 to 9 atoms): 10 to 208 s each on 4 vCPUs (AMD EPYC)."]}